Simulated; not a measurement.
{"formula": "Ir(SO4)2", "space_group": "C2/m", "property": "infrared spectrum", "method": {"name": "PBEsol+U (U = 2.5 eV on Ir), from the harmonic vibrations at Γ and the Born charges", "program": "dft", "known_error": "In our tests of r²SCAN on 200 measured infrared and Raman lines of 41 crystals, half of the frequencies were within 1.6% and nine in ten within 7%, soft ones worst, but no intensity was compared with a measurement; none of those tests was on a magnet or was in PBEsol+U."}, "notes": ["By symmetry, the optical modes are 9Ag + 6Bg, seen in Raman spectra alone; and 6Au + 9Bu, seen in infrared spectra alone.", "Only a few kinds of bond are examined in naming a mode's motion, so it may also stretch others.", "The lines are at their harmonic, transverse frequencies, and a negative one is imaginary. Stability away from Γ wasn't calculated. Intensities are areas, averaged over directions and for a mole of the formula as it's written. A relative one has the largest as 100, and is null where symmetry forbids the line. Brackets give the direction of the field that is absorbed. Only the main shares of the kinetic energy are given.", "The values leave out spin–orbit coupling.", "The remaining notes are on the crystal's structure and ground state.", "Without a U, the gap in r²SCAN+rVV10 of a compound with moments on an open d shell can be several times too narrow.", "The magnetic orders were compared without spin–orbit coupling, which is strong on Ir, and can change which is lowest.", "r²SCAN+rVV10 can choose the wrong magnetic order, or give one to a crystal that really has none."], "caution": "Some of these results are doubtful; see the notes after them.", "structure": {"cell": {"a": 9.508, "b": 6.606, "c": 4.564, "beta": 100.96}, "sites": [["Ir", "2a", 0, 0, 0], ["S", "4i", 0.1981, 0, 0.6572], ["O", "4i", 0.1717, 0, 0.3186], ["O", "4i", 0.3482, 0, 0.76], ["O", "8j", 0.1161, 0.175, 0.7658]], "relaxed_in": "r²SCAN+rVV10", "starting_structure": "a calculated one from the Alexandria database"}, "values": {"infrared_active_lines": 15, "strongest_line_cm-1": null, "as_calculated_for_the_unstable_structure": {"strongest_line_cm-1": 904, "its_intensity_km_per_mol": 3557, "total_intensity_km_per_mol": 7941, "highest_polar_longitudinal_frequency_cm-1": 1352, "lines": [{"frequency_cm-1": -229, "symmetry": "Bg", "relative_intensity": null, "raman_active": true, "kinetic_energy": "O 85%, S 15%", "motion": "turns SO₄ groups"}, {"frequency_cm-1": 55, "symmetry": "Bg", "relative_intensity": null, "raman_active": true, "kinetic_energy": "O 72%, S 28%", "motion": "shifts SO₄ groups"}, {"frequency_cm-1": 127, "symmetry": "Au (∥ b)", "relative_intensity": 0, "raman_active": false, "kinetic_energy": "O 69%, Ir 23%"}, {"frequency_cm-1": 152, "symmetry": "Ag", "relative_intensity": null, "raman_active": true, "kinetic_energy": "O 81%, S 19%"}, {"frequency_cm-1": 200, "symmetry": "Bu (⊥ b)", "relative_intensity": 2, "raman_active": false, "kinetic_energy": "O 89%", "motion": "turns SO₄ groups"}, {"frequency_cm-1": 220, "symmetry": "Ag", "relative_intensity": null, "raman_active": true, "kinetic_energy": "O 79%, S 21%", "motion": "shifts SO₄ groups"}, {"frequency_cm-1": 233, "symmetry": "Au (∥ b)", "relative_intensity": 0, "raman_active": false, "kinetic_energy": "O 86%", "motion": "turns SO₄ groups"}, {"frequency_cm-1": 251, "symmetry": "Bg", "relative_intensity": null, "raman_active": true, "kinetic_energy": "O 100%", "motion": "turns SO₄ groups"}, {"frequency_cm-1": 266, "symmetry": "Bu (⊥ b)", "relative_intensity": 13, "raman_active": false, "kinetic_energy": "O 45%, Ir 44%"}, {"frequency_cm-1": 312, "symmetry": "Ag", "relative_intensity": null, "raman_active": true, "kinetic_energy": "O 72%, S 28%", "motion": "shifts SO₄ groups"}, {"frequency_cm-1": 315, "symmetry": "Bg", "relative_intensity": null, "raman_active": true, "kinetic_energy": "O 94%", "motion": "bends SO₄ groups"}, {"frequency_cm-1": 369, "symmetry": "Au (∥ b)", "relative_intensity": 0, "raman_active": false, "kinetic_energy": "O 95%", "motion": "bends SO₄ groups"}, {"frequency_cm-1": 392, "symmetry": "Au (∥ b)", "relative_intensity": 0, "raman_active": false, "kinetic_energy": "O 62%, S 28%"}, {"frequency_cm-1": 399, "symmetry": "Bu (⊥ b)", "relative_intensity": 1, "raman_active": false, "kinetic_energy": "O 41%, Ir 38%, S 21%"}, {"frequency_cm-1": 483, "symmetry": "Bg", "relative_intensity": null, "raman_active": true, "kinetic_energy": "O 89%", "motion": "bends SO₄ groups"}, {"frequency_cm-1": 534, "symmetry": "Ag", "relative_intensity": null, "raman_active": true, "kinetic_energy": "O 76%, S 24%", "motion": "bends SO₄ groups"}, {"frequency_cm-1": 536, "symmetry": "Bu (⊥ b)", "relative_intensity": 15, "raman_active": false, "kinetic_energy": "O 79%, S 21%", "motion": "bends SO₄ groups"}, {"frequency_cm-1": 545, "symmetry": "Bu (⊥ b)", "relative_intensity": 25, "raman_active": false, "kinetic_energy": "O 91%", "motion": "bends SO₄ groups"}, {"frequency_cm-1": 567, "symmetry": "Ag", "relative_intensity": null, "raman_active": true, "kinetic_energy": "O 92%", "motion": "bends SO₄ groups"}, {"frequency_cm-1": 579, "symmetry": "Au (∥ b)", "relative_intensity": 0, "raman_active": false, "kinetic_energy": "O 94%", "motion": "bends SO₄ groups"}, {"frequency_cm-1": 653, "symmetry": "Bu (⊥ b)", "relative_intensity": 26, "raman_active": false, "kinetic_energy": "O 65%, S 32%", "motion": "bends SO₄ groups"}, {"frequency_cm-1": 661, "symmetry": "Ag", "relative_intensity": null, "raman_active": true, "kinetic_energy": "O 77%, S 23%", "motion": "bends SO₄ groups"}, {"frequency_cm-1": 808, "symmetry": "Bg", "relative_intensity": null, "raman_active": true, "kinetic_energy": "O 60%, S 40%", "motion": "stretches S–O antisymmetrically"}, {"frequency_cm-1": 874, "symmetry": "Bu (⊥ b)", "relative_intensity": 7, "raman_active": false, "kinetic_energy": "O 93%", "motion": "stretches S–O"}, {"frequency_cm-1": 876, "symmetry": "Ag", "relative_intensity": null, "raman_active": true, "kinetic_energy": "O 88%", "motion": "stretches S–O"}, {"frequency_cm-1": 882, "symmetry": "Au (∥ b)", "relative_intensity": 5, "raman_active": false, "kinetic_energy": "O 60%, S 39%", "motion": "stretches S–O antisymmetrically"}, {"frequency_cm-1": 904, "symmetry": "Bu (⊥ b)", "relative_intensity": 100, "raman_active": false, "kinetic_energy": "O 70%, S 29%", "motion": "stretches S–O antisymmetrically"}, {"frequency_cm-1": 946, "symmetry": "Ag", "relative_intensity": null, "raman_active": true, "kinetic_energy": "O 76%, S 24%", "motion": "stretches S–O antisymmetrically"}, {"frequency_cm-1": 1317, "symmetry": "Bu (⊥ b)", "relative_intensity": 27, "raman_active": false, "kinetic_energy": "O 60%, S 40%", "motion": "stretches S–O antisymmetrically"}, {"frequency_cm-1": 1340, "symmetry": "Ag", "relative_intensity": null, "raman_active": true, "kinetic_energy": "O 58%, S 42%", "motion": "stretches S–O antisymmetrically"}]}}, "ground_state": {"method": "r²SCAN+rVV10", "program": "dft", "energy_above_hull_meV_per_atom": 20, "magnetic_order": "antiferromagnetic"}, "notes_on_the_results": {"notes": ["In r²SCAN+rVV10 the gap is under 0.3 eV, so the crystal was relaxed again in PBEsol+U, with a U of 2.5 eV on Ir. These results are for that crystal, and the structure that is given is the one from which it began. The new cell is 26.2% larger, and its gap on the k-mesh is 0.65 eV.", "No line or strength counts as a value, since the structure is unstable.", "The Born charges, as means over directions and each element's atoms, are 3.13 for Ir, 3.64 for S and −1.30 for O. A line's dipole needn't follow from the mean Born charges, since their principal values run from 0.75 to 5.57 for Ir, from 1.45 to 6.31 for S and from −4.18 to −0.27 for O.", "An imaginary frequency means that in PBEsol+U the crystal would distort along that vibration. Moving the atoms along the vibration at 229i cm⁻¹ would lower the space group to P-1.", "In PBEsol+U the crystal relaxed again to an a axis 38% longer than the given structure's. So the given structure's own values may differ."]}, "run_times": {"this_property": ["PBEsol+U single point, 6 runs (22 atoms, spin-polarised): from 7 s (24 k-points, light settings) to 15 s (36 k-points) on 4 vCPUs (Intel Xeon), summing to 70 s.", "PBEsol+U single point (22 atoms, 192 k-points, spin-polarised): 19 s on 16 vCPUs (Intel Xeon).", "PBEsol+U search for the lowest filling of the orbitals, 2 runs (22 atoms, 12 k-points, spin-polarised, light settings): 11 to 39 s each on 4 vCPUs (Intel Xeon).", "PBEsol+U relaxation, 3 runs (22 atoms, spin-polarised): from 16 s (60 k-points, 2 steps) to 74 s (72 k-points, 19 steps) on 16 vCPUs, summing to 1.8 min.", "PBEsol+U single point with band energies, 2 runs (22 atoms, 108 k-points, spin-polarised): 15 s (bands at 24 k-points) and 44 s (bands at 112 k-points) on 16 vCPUs (Intel Xeon).", "PBEsol+U DFPT Γ-point phonons, permittivity and Born charges with their ground state (22 atoms, 108 k-points, further k-points of its own for the field's response, spin-polarised): 6.7 min on 16 vCPUs (Intel Xeon).", "Together these used 2.7 vCPU-hours."]}}